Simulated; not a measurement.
{"formula": "Li3Pb2NpS6", "space_group": "C2/m", "property": "relaxed structure and formation energy", "method": {"name": "r²SCAN", "program": "dft", "known_error": "On compounds of Pa to Cm in our tests, with or without rVV10, it missed over 50 measured formation enthalpies by 0.07 to 0.08 eV per atom and 147 volumes by 2.2% on average."}, "notes": ["A learned potential took the relaxation's first steps, and DFT finished it. No distortion of lower symmetry was looked for, except any that an order of spins or orbitals brings, so the crystal may be unstable against one.", "The values with spin–orbit coupling rest on a further run, with no atom moved and the spins started along c. All the others leave it out. With Pa to Cm we haven't tested the coupling's effect on the formation energy against measurement, and it can differ much between functionals and between programs.", "The hull is built from a list of measured and predicted phases of these elements, in the same method. Most of those were relaxed by a learned potential and then loosely by DFT, which in a few left the potential's cell as it was.", "In our tests the cohesive energies of Th to Cm missed by up to 1 eV per atom.", "Without spin–orbit coupling, which lowers free atoms of Tl, Pb, Bi and Po, the cohesive energy is too high.", "A label such as Li1 counts that element's sites, in the structure's order.", "The formation energy is relative to bcc Li, fcc Pb, α-Np and orthorhombic S₈.", "Our list of phases has no other structure of this formula, so none was compared.", "A partly filled 5f shell has several states in r²SCAN, and a calculation can end in one that is up to 0.1 eV per atom above the lowest, with another gap and another ranking of the magnetic orders.", "The moments on neptunium are the spins alone, without the orbital moment, which opposes the spin and is usually as large or larger. The real moments on neptunium, and their order, may be quite different, or they may vanish.", "Neptunium has no stable isotope, so this crystal is radioactive.", "With spin–orbit coupling a gap in r²SCAN is usually too narrow, so it needn't be nearer the real one than the gap without.", "r²SCAN can choose the wrong magnetic order, or give one to a crystal that really has none."], "values": {"formation_energy_eV_per_atom": -1.22, "energy_above_hull_meV_per_atom": 50, "cohesive_energy_eV_per_atom": 3.92, "band_gap_eV": 0.77, "gap_is_direct": false, "least_direct_gap_eV": 0.85, "density_g_per_cm3": 5.34, "volume_Å3_per_atom": 22.43, "magnetic_order": "antiferromagnetic", "kind_of_order_is_decided_in_this_method": null, "net_moment_μB_per_formula_unit": 0.0, "formation_energy_with_spin_orbit_eV_per_atom": -1.183, "band_gap_with_spin_orbit_eV": 0.67, "dimensions_of_bonding": 3, "is_polar": false, "nearest_neighbours_Å": {"Li–S": 2.53, "Np–S": 2.63, "Pb–S": 2.94}, "neighbours": {"Li1": "6 S (4 at 2.74 and 2 at 2.87 Å) [LiS₆ octahedron, angles 83 to 97°]", "Li2": "4 S (2 at 2.53 and 2 at 2.59 Å) [LiS₄, with angles of 92, 93, 100 and 171°]", "Pb": "6 S (4 at 2.94 and 2 at 2.95 Å) [PbS₆ octahedron, angles 79 to 98°]", "Np": "6 S at 2.63 Å [NpS₆ octahedron]", "S1": "3 Li (2 at 2.53 and 1 at 2.87 Å), 1 Np at 2.63 Å and 2 Pb at 2.94 Å", "S2": "2 Li at 2.59 and 2.74 Å, 1 Np at 2.63 Å and 2 Pb at 2.94 and 2.95 Å"}, "shortest_distances_of_other_pairs_Å": {"Li–Li": 3.26, "Li–Np": 3.64, "Li–Pb": 3.91, "Pb–Pb": 4.0}, "lowest_mixture_of_other_formulas": [{"formula": "PbS", "space_group": "Fm-3m", "share_of_atoms": 0.333, "formation_energy_eV_per_atom": -0.666, "structure_is_from": "the Materials Project"}, {"formula": "Li2S", "space_group": "Fm-3m", "share_of_atoms": 0.25, "formation_energy_eV_per_atom": -1.511, "structure_is_from": "the Materials Project"}, {"formula": "Li2NpS3", "space_group": "Cmmm", "share_of_atoms": 0.25, "formation_energy_eV_per_atom": -1.715, "structure_is_from": "our own calculations"}, {"formula": "NpS3", "space_group": "P2_1/m", "share_of_atoms": 0.167, "formation_energy_eV_per_atom": -1.451, "structure_is_by_analogy": true}], "energy_above_that_mixture_meV_per_atom": 50}, "structure": {"cell": {"a": 6.984, "b": 12.537, "c": 6.51, "beta": 109.23}, "sites": [["Li", "2a", 0, 0, 0], ["Li", "4g", 0, 0.3699, 0], ["Pb", "4h", 0, 0.1726, 0.5], ["Np", "2d", 0, 0.5, 0.5], ["S", "4i", 0.2626, 0, 0.7414], ["S", "8j", 0.2267, 0.3537, 0.7568]], "relaxed_in": "r²SCAN", "before_relaxation": {"source": "a calculated one from the Alexandria database", "space_group": "C2/m", "cell": {"a": 6.982, "b": 12.603, "c": 6.517, "beta": 108.92}, "sites": [["Li", "2a", 0, 0, 0], ["Li", "4g", 0, 0.3713, 0], ["Pb", "4h", 0, 0.1732, 0.5], ["Np", "2d", 0, 0.5, 0.5], ["S", "4i", 0.2632, 0, 0.7415], ["S", "8j", 0.2238, 0.3541, 0.7561]]}}, "notes_on_the_results": {"notes": ["Through its 6 S, Li1 shares edges with 4 Li, 4 Pb and 2 Np, and corners with 4 Pb and 2 Np. Through its 4 S, Li2 shares edges with 3 Li and 2 Np, and corners with 8 Pb. Through its 6 S, Pb shares edges with 2 Li, 3 Pb and 3 Np, and corners with 10 Li. Through its 6 S, Np shares edges with 6 Li and 6 Pb, and corners with 2 Li.", "Its gap is called direct or indirect in the zone of the magnetic cell, which is twice as large as the crystal's primitive cell and folds its bands. r²SCAN puts the filled 5f levels of neptunium too high and the empty ones too low, so the real gap may be much wider than r²SCAN's.", "Spin–orbit coupling changes the gap by at most a third, and on average narrows the direct gaps by under a third of the least one, so the bands are taken not to be inverted by it.", "A run with spin–orbit coupling can settle in several states, so it was started both afresh and from the saved density of a run without the coupling. The start from the density gives the values with the coupling, since it ended 37 meV per Np atom below the fresh start, which had a gap of 0.65 eV. These starts can't rule out a still lower state. Each run that read the density was on the DFT code, and its time includes a repeat of the run that saved it."]}, "run_times": {"relaxation_and_ground_state": ["The learned potential PET-OMat, first guess at the structure, which DFT may not use (12 atoms): 9 s on 4 vCPUs (AMD EPYC).", "r²SCAN single point, 6 runs (12 atoms): from 19 s (40 k-points, light settings) to 90 s (48 k-points, spin-polarised, light settings) on 4 vCPUs (Intel Xeon), summing to 6.5 min.", "r²SCAN single point, 11 runs (spin-polarised): from 17 s (24 atoms, 20 k-points, light settings) to 5.6 min (24 atoms, 80 k-points) on 16 vCPUs (Intel Xeon), summing to 19 min.", "r²SCAN relaxation, 8 runs (spin-polarised): from 73 s (24 atoms, 75 k-points, 2 steps) to 6.9 min (48 atoms, 24 k-points, 8 steps) on 16 vCPUs, summing to 27 min.", "r²SCAN relaxation, with its SCF unconverged (24 atoms, 40 k-points, spin-polarised): 2.4 min on 16 vCPUs (Intel Xeon).", "r²SCAN single point with band energies, 4 runs (24 atoms, spin-polarised): from 85 s (75 k-points, bands at 33 k-points) to 10 min (75 k-points, bands at 109 k-points) on 16 vCPUs, summing to 16 min.", "r²SCAN+SOC single point with band energies, 4 runs (24 atoms, 24 k-points): from 3.0 min (bands at 12 k-points) to 51 min (with a search for the band edges over many further k-points) on 16 vCPUs, summing to 1.8 h.", "Together these used 46 vCPU-hours."]}}